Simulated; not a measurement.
{"formula": "Ge4Se3S", "space_group": "P-1", "property": "surface energy and band edges", "of": {"face": "(0 0 1)", "termination": "2 Ge, with SeS at 0.30 Å beneath it as cut"}, "method": {"name": "r²SCAN+rVV10 on a slab, with HSE06 for the band edges that are marked so", "program": "dft", "known_error": "In our tests on ten faces, ionisation energies were on average 0.4 eV off in HSE06 and 0.8 in r²SCAN, and up to 1.1 and 1.7 too low (MgO), and seven faces' affinities 0.3 and 0.4 eV off on average, and up to 0.9 and 1.2; the surface energy is untested."}, "notes": ["Layers, chains or molecules can stay where the learned potential left them, with forces under the limit, so the outer atoms' moves are unsure.", "The cut breaks no bond between nearest neighbours.", "The slab is bare and stoichiometric. A learned potential (PET-OMat) chose its cut and starting positions, from which r²SCAN+rVV10 relaxed it, with its middle held. A reconstruction may have been missed.", "The remaining notes are on the crystal's structure and ground state.", "The gap in r²SCAN+rVV10 is typically 20 to 30% too narrow, by our tests."], "caution": "Some of these results are doubtful; see the notes after them.", "structure": {"cell": {"a": 5.877, "b": 5.877, "c": 11.481, "alpha": 101.78, "beta": 102.24, "gamma": 100.62}, "sites": [["Ge", "2i", 0.1279, 0.2457, 0.1247], ["Ge", "2i", 0.2415, 0.6162, 0.6207], ["Ge", "2i", 0.244, 0.8698, 0.3799], ["Ge", "2i", 0.3624, 0.255, 0.8678], ["Se", "2i", 0.2074, 0.6968, 0.1511], ["Se", "2i", 0.2975, 0.8065, 0.8499], ["Se", "2i", 0.3034, 0.2988, 0.3547], ["S", "2i", 0.1889, 0.2113, 0.6501]], "relaxed_in": "r²SCAN+rVV10", "starting_structure": "an ordered model of a disordered alloy, made by putting other elements into a structure from the Materials Project or the Crystallography Open Database and relaxing it with the learned potential PET-OMat", "slab": {"atoms": 32, "thickness_A": 21.7, "surface_cell": {"a": 5.88, "b": 5.88, "gamma": 79.4}}}, "values": {"surface_energy_J_per_m2": 0.26, "cleavage_energy_meV_per_A2": 32.3, "ionisation_energy_eV": 4.89, "electron_affinity_eV": 3.78, "ionisation_energy_hse06_eV": 5.0, "electron_affinity_hse06_eV": 3.55, "gap_at_face_eV": 1.11, "tensile_surface_stress_averaged_over_directions_N_per_m": 0.0, "outer_atoms_move_out_from_slab_middle_A": {"Ge": -0.04}}, "ground_state": {"method": "r²SCAN+rVV10", "program": "dft", "energy_above_hull_meV_per_atom": 31, "magnetic_order": "none"}, "notes_on_the_results": {"notes": ["The final run, on a finer mesh than the relaxation's, leaves forces of up to 0.17 eV/Å, so the moves are rough.", "Another cut of this face gives 0.25 J/m²."]}, "run_times": {"this_property": ["The learned potential PET-OMat, first guess at the structure, which DFT may not use (16 atoms): 11 s on 4 vCPUs (AMD EPYC).", "The learned potential PET-OMat, screening and relaxations of candidate slabs, 3 runs (at most 128 atoms): from 83 s (1 face) to 6.5 min (17 faces) on 16 vCPUs (AMD EPYC), summing to 10 min.", "r²SCAN+rVV10 relaxation in a fixed cell (16 atoms, 9 k-points, cell with vacuum, 5 steps): 3 s on one H100 GPU.", "r²SCAN+rVV10 relaxation in a fixed cell, 7 runs (cell with vacuum): from 8 s (16 atoms, 9 k-points, 6 steps) to 1.8 min (80 atoms, 6 k-points, 7 steps) on 16 vCPUs (AMD EPYC), summing to 5.5 min.", "r²SCAN+rVV10 single point, 6 runs (16 atoms): from 11 s (42 k-points) to 29 s (16 k-points, cell with vacuum) on 4 vCPUs, summing to 99 s.", "r²SCAN+rVV10 single point, 8 runs: from 6 s (16 atoms, 42 k-points) to 42 s (80 atoms, 6 k-points, cell with vacuum) on 16 vCPUs (AMD EPYC), summing to 2.6 min.", "r²SCAN+rVV10 single point (48 atoms, 6 k-points, cell with vacuum): 4 s on one H100 GPU.", "r²SCAN+rVV10 single point with band energies, 5 runs: from 11 s (16 atoms, 60 k-points, bands at 1 k-point) to 2.6 min (80 atoms, 6 k-points, bands at 17 k-points, cell with vacuum) on 16 vCPUs (AMD EPYC), summing to 5.9 min.", "r²SCAN+rVV10 single point with band energies (16 atoms, 24 k-points, bands at 1 k-point): 12 s on 4 vCPUs (AMD EPYC).", "HSE06 single point with band energies (16 atoms, 60 k-points, bands at 6 k-points): 49 s on 32 vCPUs (AMD EPYC).", "HSE06 single point, 2 runs (16 atoms, 9 k-points, cell with vacuum): 3.1 to 3.5 min each on 16 vCPUs (AMD EPYC).", "HSE06 single point, 2 runs (48 atoms, 2 k-points, cell with vacuum): 15 to 17 min each on 32 vCPUs (Intel Xeon).", "Together these used 26 vCPU-hours and 7 s of an H100.", "These runs were for 4 cuts of its faces together."]}}